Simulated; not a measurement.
{"formula": "Sc3Zr2Zn", "space_group": "P4/mmm", "property": "altermagnetism and spin splitting", "method": {"name": "r²SCAN", "program": "dft", "known_error": "Its classing of a given order agreed with a second analysis for all 137 antiferromagnets in our tests, so it is as sure as the calculated order and structure."}, "notes": ["In the calculated order, spins are opposed in all of the Zr–Zr pairs at 3.23 Å and in none at 4.56 Å. The real crystal's pattern can be another."], "caution": "The crystal's structure or ground state is in some doubt; see the notes after the results.", "values": {"is_altermagnet": false, "largest_spin_moment_within_a_sphere_μB": 0.36}, "structure": {"cell": {"a": 3.227, "c": 12.688}, "sites": [["Sc", "1a", 0, 0, 0], ["Sc", "2g", 0, 0, 0.3583], ["Zr", "2h", 0.5, 0.5, 0.1816], ["Zn", "1d", 0.5, 0.5, 0.5]], "relaxed_in": "r²SCAN", "starting_structure": "a calculated one from the Alexandria database"}, "ground_state": {"method": "r²SCAN", "program": "dft", "energy_above_hull_meV_per_atom": 45, "magnetic_order": "antiferromagnetic"}, "notes_on_the_results": {"notes": ["It isn't an altermagnet, since a translation takes one spin's atoms to the other's, which makes the two spins' bands the same at every k-point. None of the orders that were searched is one.", "The remaining notes are on the crystal's structure and ground state.", "Only some starts reach its moments, and DFT often gives such a metal moments that the real one lacks, so this one's may not be real."]}}